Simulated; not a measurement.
{"formula": "Li3AlN2", "space_group": "Ia-3", "property": "point defect", "of": {"defect": "Fe on Li's site"}, "method": {"name": "r²SCAN supercell at one k-point, searched from several starting structures in PBEsol, relaxed in VASP, given its energies by single points in our DFT code, corrected for its size, and set against HSE06's band edges", "program": "VASP 6.6.1 for the supercells' structures, with our DFT code for their energies, our DFT code for the band edges and the permittivity, and pydefect 0.10.1 for the correction", "known_error": "Twenty-nine levels of Ti to Cu, nearly all in tetrahedral semiconductors, were 0.2 eV from measured ones on average, but both in gaps of over 3.5 eV were 0.8 too high; formation energies were 0.5 eV off for Schottky and Frenkel pairs, nearly all in halides, and a like calculation of neutral oxygen vacancies was 0.8 eV off. All those tests but the oxygen vacancies' had VASP's energies for the supercells, and not our DFT code's. The cells weren't relaxed again in our DFT code, which would usually change the energies only slightly. A capture's relaxation and emission peak are more sensitive to that."}, "notes": ["Aligned by the mean electrostatic potential, HSE06's valence-band top lies 0.64 eV below r²SCAN's, and its conduction-band bottom 0.07 eV below r²SCAN's, whose gap is 3.57 eV with the supercell's settings. Unless it is said below, a deep level stays put while those edges move, so its depth changes by that edge's shift.", "Where Fe has a partly filled d or f shell, its levels are less sure, since r²SCAN misplaces such a shell.", "The remaining notes are on the crystal's structure and ground state.", "The gap in r²SCAN is typically 20 to 30% too narrow, by our tests."], "caution": "Some of these results are doubtful; see the notes after them.", "values": {"host_band_gap_eV": 4.15, "stable_charges": [2, 1, 0], "transition_levels": [{"charges": "+2/+1", "above_valence_band_eV": 1.48, "below_conduction_band_eV": 2.67}, {"charges": "+1/0", "above_valence_band_eV": 2.98, "below_conduction_band_eV": 1.18}], "formation_energy_with_fermi_level_at_valence_band_top_eV": {"+3": -1.49, "+2": -1.72, "+1": -0.24, "0": 2.74, "-1": 7.13}, "formation_energy_with_fermi_level_in_mid_gap_eV": 1.84, "growth_for_these_energies": {"favours_the_defect": "most", "chemical_potentials_from_elements_at_0_K_eV": {"Fe": 0.0, "Li": -0.56}, "in_equilibrium_with": ["elemental Fe", "N₂ gas at 1000 K and 1 bar", "solid AlN from the Materials Project"]}, "unpaired_electrons": {"+2": 5, "+1": 4, "0": 3}, "capture_of_a_carrier": {"charge_before": 2, "captures": "electron", "zero_phonon_line_eV": 2.67, "relaxation_energy_eV": 0.77, "mean_phonon_energy_meV": 75, "huang_rhys_factor": 10.3, "classical_barrier_to_nonradiative_capture_eV": 1.16, "emission_peak_if_radiative_eV": 1.89, "emission_width_at_300_K_eV": 0.6}}, "structure": {"cell": {"a": 9.425}, "sites": [["Li", "48e", 0.1112, 0.1515, 0.3757], ["Al", "16c", 0.1154, 0.1154, 0.1154], ["N", "8a", 0, 0, 0], ["N", "24d", 0.217, 0, 0.25]], "relaxed_in": "r²SCAN", "starting_structure": "a measured one from the Crystallography Open Database"}, "ground_state": {"method": "r²SCAN", "program": "our DFT code", "energy_above_hull_meV_per_atom": 0, "magnetic_order": "none"}, "notes_on_the_results": {"notes": ["Charges from +3 to −3 were calculated, in a supercell of 96 atoms whose images lie 9.4 Å apart. There, at one mean-value k-point, away from Γ, VASP relaxed 37 defect structures with PBEsol, and then, with r²SCAN, the best at each charge that the defect held. A relaxation stops, often at its first step in the second functional, once it is predicted to gain under 4 meV more in the first or 8 meV in the second, and that gain is counted. One that runs out of steps may have up to 50 meV left. The size correction (after Kumagai and Oba) uses a static permittivity of 9.0.", "The formation energies and levels are from single points in our DFT code with r²SCAN, at the same k-point, on the structures that VASP relaxed: the perfect cell's and the defect's at charges of +3, +2, +1, 0, −1, −2 and −3. The elements' energies are our DFT code's too, as the chemical potentials are. The structures, the spins, the orbitals that decide which states count and the relaxation that follows a capture are VASP's. So are r²SCAN's own gap and band edges above.", "No negative state was found to be stable in the gap (though the crossing (0/−1) lies only 0.24 eV inside the conduction band).", "At a charge of +1, with four unpaired electrons and 89% of the atoms' spin on one Fe, it has 4 N at 1.99 to 2.20 Å, 4 Li at 2.30 to 2.38 Å and 1 Al at 2.58 Å, where Li had 4 N at 2.05 to 2.15 Å, 4 Li at 2.26 Å and 1 Al at 2.48 Å. At a charge of 0, with three unpaired electrons and 94% of the atoms' spin on one Fe, it has 4 N at 2.09 to 2.31 Å, 4 Li at 2.29 to 2.33 Å and 1 Al at 2.56 Å, where Li had 4 N at 2.05 to 2.15 Å, 4 Li at 2.26 Å and 1 Al at 2.48 Å. At a charge of +2, with five unpaired electrons and 82% of the atoms' spin on one Fe, it has 4 N at 1.98 to 2.01 Å, 4 Li at 2.39 Å and 1 Al at 2.57 Å, where Li had 4 N at 2.05 to 2.15 Å, 4 Li at 2.26 Å and 1 Al at 2.48 Å.", "At a charge of +2 the defect can capture an electron from the conduction-band bottom, which frees 2.67 eV. The atoms then move, by 1.3 amu^½ Å in mass-weighted distance, and give 0.77 eV to phonons, so the emission peaks at 1.89 eV. Of that relaxation, 0.26 eV is the correction for the cell's size, mostly for the ions' polarisation beyond it. The motion and its forces are only those within the cell. By the forces that set off that motion, the phonons' mean energy is 75 meV, and so the Huang–Rhys factor is 10. That makes the band 0.57 eV wide at half its height in the cold, and 0.60 eV at 300 K. The two states' parabolas cross 1.2 eV up, which is the classical barrier to capture without light. Any error in HSE06's gap passes into these energies. Stiff modes rule the phonons' mean energy, so the Huang–Rhys factor is a lower bound. This isn't the light of a transition within Fe's own d or f shells, which wasn't calculated. In our tests in GaN, this method's emission peaks were 0.15 to 0.9 eV too low.", "With the Fermi level at the valence-band top, the formation energy is 12.17 eV at a charge of −2 and 17.87 eV at −3. By these runs those charges are never stable, and in a larger cell the defect may not keep them.", "N₂ is taken as no richer than at 1000 K and 1 bar, and all else is at 0 K. With the Fermi level less than 0.86 eV above the valence-band top its energy is below zero, so it would form until it had pushed the Fermi level back.", "The size correction reaches 2.1 eV, so the energy at a charge of +3 is less sure. Only the nearest neighbours are listed, so longer bonds may be left out. HSE06 often makes so wide a gap too narrow, by a few tenths of an eV or, in the widest, by over 2 eV, so levels may lie further from one edge or both than is given, and one just inside the true gap may be missed. The edges' error also passes into the formation energies of charged states, and of those with a shallow or localised carrier."]}, "run_times": {"this_property": ["Our DFT code, r²SCAN single point (48 atoms, 3×3×3 k-mesh): 11 s on 4 vCPUs (Intel Xeon Platinum 8488C).", "Our DFT code, HSE06 single point with band energies (48 atoms, 3×3×3 k-mesh, bands at 2 k-points): 88 s on 16 vCPUs (Intel Xeon).", "Our DFT code, r²SCAN single point with band energies (48 atoms, 4×4×4 k-mesh, bands at 4 k-points): 7 s on 16 vCPUs (Intel Xeon).", "Our DFT code, r²SCAN DFPT Γ-point phonons, permittivity and Born charges with their ground state (48 atoms, 3×3×3 k-mesh, further k-points of its own for the field's response): 2.5 min on 4 vCPUs (Intel Xeon 6975P-C).", "pydefect, finite-size charge corrections, 41 runs: 1 to 3 s each on 4 vCPUs, summing to 80 s.", "Our DFT code, r²SCAN single point, 8 runs (96 atoms, 1 k-point): from 18 s to 66 s (spin-polarised) on 4 vCPUs (Intel Xeon), summing to 6.8 min.", "Its runs, timed or not, include those on the perfect crystal, and any on an element, but not those behind its hull of competing phases."]}}